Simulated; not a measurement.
{"formula": "Cu2AmO2(PO4)2", "space_group": "C2/m", "property": "effective masses", "method": {"name": "r²SCAN without spin–orbit coupling or phonons, as the bare bands' conductivity masses, averaged over each edge's carriers at 300 K", "program": "The DFT code and BoltzTraP2 26.3.1", "known_error": "We have no test on magnets or on bands as narrow as its electrons', whose masses depend strongly on the functional, and whose real carriers often hop as small polarons."}, "notes": ["A carrier's mass is the harmonic mean over directions.", "The distance to the next band is the least at one k-point, among the states within 0.1 eV of the edge.", "The moments are held in their order, which a real crystal may have lost at 300 K. Another order, even of nearly the same energy, can halve or double a heavy mass.", "Values are capped at 50 mₑ. A heavier mass is only rough, and the interpolation's noise can make it far too light.", "In reality an actinide's 5f bands are much changed by spin–orbit coupling and by correlation, which are left out, so the figures for any edge that is made of them are only a rough guide.", "The remaining notes are on the crystal's structure and ground state.", "Nearly all the compounds of Am from which the hull is built are copies of like elements' compounds, so a missing competing phase is likelier than usual.", "A partly filled 5f shell has several states in r²SCAN, and a calculation can end in one that is up to 0.1 eV per atom above the lowest, with another gap and another ranking of the magnetic orders. In our tests against measurement, r²SCAN bound trivalent americium too weakly, by about 0.8 eV for each Am atom, and tetravalent by 0.4. So it can make americium divalent where it really isn't.", "The ground state's moments on americium are the spins alone, without the orbital moments that spin–orbit coupling brings. In trivalent americium, the usual kind, the orbital moment cancels the spin, so americium may really have no moment.", "r²SCAN puts the filled 5f levels of americium too high and the empty ones too low, so the real gap may be much wider than r²SCAN's, as it was by 1.5 to 2 eV in our tests of three dioxides.", "r²SCAN can choose the wrong magnetic order, or give one to a crystal that really has none."], "caution": "Some of these results are doubtful; see the notes after them.", "structure": {"cell": {"a": 13.934, "b": 5.825, "c": 5.008, "beta": 105.33}, "sites": [["Cu", "4e", 0.25, 0.25, 0], ["Am", "2c", 0, 0, 0.5], ["P", "4i", 0.3476, 0, 0.5732], ["O", "4i", 0.0809, 0, 0.8322], ["O", "4i", 0.2797, 0, 0.2671], ["O", "4i", 0.2756, 0, 0.7674], ["O", "8j", 0.0924, 0.2815, 0.3745]], "relaxed_in": "r²SCAN", "starting_structure": "a guess, made by putting other elements into another crystal's structure, with its cell estimated from like compounds, by learned potentials and a fit to DFT's volumes"}, "values": {"electron_mass_mₑ": 19, "electron_masses_by_direction_mₑ": {"along b": 12, "along a": 13, "normal to the ab plane": "over 50"}, "electron_density_of_states_mass_mₑ": 10, "effective_density_of_conduction_states_at_300_K_per_cm3": 8.3e+20, "distance_to_the_next_conduction_band_of_its_spin_eV": 0.35, "hole_mass_mₑ": 2.6, "hole_masses_by_direction_mₑ": {"along c": 1.5, "along b": 2.1, "normal to the bc plane": "over 50"}, "hole_density_of_states_mass_mₑ": 4.0, "effective_density_of_valence_states_at_300_K_per_cm3": 2e+20, "distance_to_the_next_valence_band_of_its_spin_eV": 0.04}, "ground_state": {"method": "r²SCAN", "program": "dft", "energy_above_hull_meV_per_atom": 32, "magnetic_order": "antiferromagnetic"}, "notes_on_the_results": {"notes": ["Electrons: 12.3 mₑ along b, 12.6 along a and 2000 normal to the ab plane, with a harmonic mean of 18.6. Their density-of-states mass, with all bands and valleys, is 10.3 mₑ. At the edge's own wavevector, the next band of its spin lies 0.56 eV higher. Among the states within 0.1 eV of the edge, that vertical distance falls to about 0.35 eV.", "Holes: 1.52 mₑ along c, 2.10 along b and 69 normal to the bc plane, with a harmonic mean of 2.61. Their density-of-states mass, with all bands and valleys, is 3.99 mₑ. At the edge's own wavevector, the next band of its spin lies 0.23 eV lower. Among the states within 0.1 eV of the edge, that vertical distance falls to about 0.04 eV.", "The gap of these bands, 1.21 eV, is well under HSE06's, 2.71, so their edges may be other states than the real ones, or have other shapes.", "The magnetic cell is twice as large as the crystal's primitive cell. That folds the bands, so the next band can be the same one, brought from another wavevector."]}, "run_times": {"this_property": ["r²SCAN single point with band energies, 4 runs (30 atoms, 108 k-points, spin-polarised): from 4.9 min (bands at 43 k-points) to 12 min (bands at 320 k-points) on 16 vCPUs (Intel Xeon), summing to 30 min.", "BoltzTraP2, band interpolation and Boltzmann transport (30 atoms, 18 bands, 188 irreducible k-points): 6 s on 4 vCPUs (AMD EPYC).", "Together these used 8.1 vCPU-hours."]}}